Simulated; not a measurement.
{"formula": "Rb2KLaCl6", "space_group": "P2_1/c", "property": "refractive index and optical absorption", "method": {"name": "r²SCAN+rVV10 by independent particles, moved to HSE06's gap, without excitons, local fields, phonons or spin–orbit coupling", "program": "dft", "known_error": "In our tests on 54 crystals with direct gaps over 1.2 eV, it missed the refractive index measured below the gap by 3% on average, while Abbe numbers were about a quarter too high, and absorption near the edge was often only half the measured."}, "notes": ["r²SCAN+rVV10 misplaces the f levels of La, so the transitions from or to them are unreliable.", "The onsets rest on HSE06's gap, which is too narrow in such halides, and leave out excitons, which lower a real edge and so take back part of that error. In our tests on five, that gap lay from 1.5 eV under the measured edge of absorption to 0.3 above it.", "Coordinates of k are in the reciprocal axes of the conventional cell.", "The remaining notes are on the crystal's structure and ground state.", "The gap of a halide in r²SCAN+rVV10 is typically 25 to 35% too narrow, by our tests."], "caution": "Some of these results are doubtful; see the notes after them.", "structure": {"cell": {"a": 7.554, "b": 8.161, "c": 13.017, "beta": 123.31}, "sites": [["Rb", "4e", 0.2147, 0.0786, 0.7457], ["K", "2a", 0, 0, 0], ["La", "2d", 0.5, 0, 0.5], ["Cl", "4e", 0.1465, 0.1813, 0.4466], ["Cl", "4e", 0.2587, 0.7133, 0.4332], ["Cl", "4e", 0.3834, 0.0483, 0.2594]], "relaxed_in": "r²SCAN+rVV10", "starting_structure": "a calculated one from the Alexandria database"}, "values": {"refractive_index_at_long_wavelengths": 1.59, "electronic_permittivity": 2.52, "refractive_index_at_589_nm": 1.61, "birefringence_at_long_wavelengths": 0.004, "birefringence_at_589_nm": 0.005, "abbe_number": 50, "onset_of_direct_absorption_at_1_per_μm_eV": 6.94, "onset_above_band_gap_eV": 0.07, "onset_of_direct_absorption_at_10_per_μm_eV": 7.0, "direct_absorption_at_589_nm_per_μm": 0, "efficiency_of_an_ideal_solar_cell_0.5_μm_thick_by_direct_absorption_percent": 0.0}, "ground_state": {"method": "r²SCAN+rVV10", "program": "dft", "energy_above_hull_meV_per_atom": 45, "magnetic_order": "none"}, "notes_on_the_results": {"notes": ["Every transition is moved up by 1.46 eV, which makes the least direct gap 6.88 eV, as in HSE06. That is also its band gap.", "The transition across r²SCAN+rVV10's least direct gap, at the zone-boundary point k = (0.5, 0, 0), is forbidden or nearly so: its Kane energy 2|p|²/m is under 0.01 eV. The first transition at that point whose mean Kane energy is 1 eV or more lies 0.90 eV higher.", "The polarisations' onsets lie close together: their spread, from where one reaches 1 per μm to where all do, is 0.01 eV.", "Up to 14 eV, the mean ε₂, smoothed by 0.1 eV, has peaks of 1.2 at 7.1 eV, 4.6 at 8.0 eV and 3.9 at 10.2 eV.", "Spin–orbit coupling, which is left out, narrows the band gap by 0.08 eV, and may move the onsets by as much."]}, "run_times": {"this_property": ["HSE06 single point with band energies (20 atoms, 8 k-points, bands at 5 k-points): 32 s on 16 vCPUs (Intel Xeon).", "r²SCAN+rVV10 single point with independent-particle optics (20 atoms, 24 k-points, 12-point k-mesh for the optics, 219 bands, k·p interpolation between the k-points): 46 s on 4 vCPUs (AMD EPYC).", "r²SCAN+rVV10 single point with independent-particle optics (20 atoms, 24 k-points, 1 k-point for the optics, 86 empty bands): 20 s on 16 vCPUs (AMD EPYC).", "Together these used 17 vCPU-minutes."]}}